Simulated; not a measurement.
{"formula": "SrBiSe2F", "space_group": "P4/nmm", "property": "point defect", "of": {"defect": "Se vacancy", "site": ["Se", "2c", 0.25, 0.25, 0.8141]}, "method": {"name": "HSE06 supercell at one k-point, with the atoms held where r²SCAN+rVV10 left them after a search in PBEsol, and corrected for its size", "program": "VASP 6.6.1, with our DFT code for the band gap and the permittivities, and pydefect 0.10.1 for the correction", "known_error": "Seven anion vacancies' levels were 0.5 eV from measured ones on average."}, "notes": ["A shallow level's depth isn't the hybrid's own, since the model takes its mass and permittivity from the study in r²SCAN.", "The remaining notes are on the crystal's structure and ground state.", "The ground state's two gaps alone don't show whether spin–orbit coupling has inverted the bands.", "Without spin–orbit coupling, the gap in r²SCAN+rVV10 of a compound of Pb, Bi or Po can be far wider than the real one, as it is in PbTe and Bi₂Te₃.", "With spin–orbit coupling a gap in r²SCAN+rVV10 is usually too narrow, unless the bands are inverted, so it needn't be nearer the real one than the gap without."], "caution": "Some of these results are doubtful; see the notes after them.", "values": {"host_band_gap_eV": 1.0, "stable_charges": [2, 1, 0], "further_charges_may_be_stable": true, "transition_levels": [{"charges": "+2/+1", "above_valence_band_eV": 1.0, "below_conduction_band_eV": 0.0, "kind": "shallow donor"}, {"charges": "+1/0", "above_valence_band_eV": 1.0, "below_conduction_band_eV": 0.0, "kind": "shallow donor"}]}, "structure": {"origin_choice": 2, "cell": {"a": 4.143, "c": 14.498}, "sites": [["Sr", "2c", 0.25, 0.25, 0.0959], ["Bi", "2c", 0.25, 0.25, 0.6334], ["Se", "2c", 0.25, 0.25, 0.396], ["Se", "2c", 0.25, 0.25, 0.8141], ["F", "2a", 0.75, 0.25, 0]], "relaxed_in": "r²SCAN+rVV10", "starting_structure": "a calculated one, made by putting other elements into a structure from the Materials Project or the Crystallography Open Database and relaxing it with the learned potential PET-OMat"}, "ground_state": {"method": "r²SCAN+rVV10", "program": "our DFT code", "energy_above_hull_meV_per_atom": 7, "magnetic_order": "none"}, "notes_on_the_results": {"notes": ["By its imaginary polar vibration the perfect crystal would distort at 0 K, and these numbers are for the undistorted form.", "Charges from +2 to 0 were calculated, in a supercell of 80 atoms whose images lie 11.7 Å apart. There, at one mean-value k-point, away from Γ, VASP relaxed seven defect structures with PBEsol, and then, with r²SCAN+rVV10, the best at each charge that the defect held. A relaxation stops, often at its first step in the second functional, once it is predicted to gain under 4 meV more in the first or 8 meV in the second, and that gain is counted. One that runs out of steps may have up to 50 meV left. The size correction (after Kumagai and Oba) uses a static permittivity taken as 16 to over 200 by axis. In our DFT code's perturbation theory with r²SCAN a polar vibration is imaginary, at 40i cm⁻¹, so the crystal has no static permittivity of its own, and that vibration is taken as real and very soft. Of two sites it is on the one that is lowest at a charge of +2, by 1.06 eV in PBEsol. Its other charges were started only there, and on another site its levels may differ.", "VASP then ran HSE06 on three of the defect's structures and on the perfect cell, with the atoms held. Those are the states that were stable in r²SCAN or might become so, and the hybrid hasn't tested any other charge. The valence-band top is the perfect cell's highest level, moved by r²SCAN's step from its k-point to the true top, and the gap of 1.0 eV is HSE06's by our DFT code. These values leave out spin–orbit coupling, which narrows the ground state's gap by 0.48 eV.", "As the Fermi level rises through the gap, the defect's charge goes from +2 to +1, then 0. (+2/+1) is shallow: no deeper state of its electron was found, and a hydrogen-like model with a calculated band mass of 0.2 free-electron masses binds it by under 0.01 eV. (+1/0) is shallow: no deeper state of its electron was found, and a hydrogen-like model with a calculated band mass of 0.2 free-electron masses binds it by under 0.01 eV. No negative state was found to be stable in the gap.", "Counting from the valence-band top, the study from r²SCAN+rVV10's energies, in the same gap, has (+2/+1) shallow, under 0.01 eV from the conduction-band bottom by a hydrogen-like model; (+1/0) shallow, under 0.01 eV from the conduction-band bottom by a hydrogen-like model.", "At a charge of +2, its nearest Bi (at first 2.62 Å away) moves about 0.75 Å outwards.", "In HSE06 some of the charge is in a band at a charge of +1, so that state is left out.", "No run was made at a negative charge, since the search stops where PBEsol shows no level of the defect's own for more electrons, so such a state isn't ruled out.", "These further numbers aren't settled. A state at a charge of +1 isn't counted, since some of the charge is in a band. If it is counted, then by HSE06's own states, at +2, +1 and 0, (+2/+1) lies 0.51 eV inside the conduction band. The energy of so spread an electron depends on the cell. At its one k-point, the perfect crystal's lowest empty level lies 0.66 eV above the conduction-band bottom, and the electron gains up to 0.07 eV by exchange with itself."]}, "run_times": {"this_property": ["Our DFT code, r²SCAN single point, 2 runs (10 atoms): 9 s (32 k-points) and 15 s (243 k-points) on 4 vCPUs (AMD EPYC).", "Our DFT code, r²SCAN single point with band energies (10 atoms, 128 k-points, bands at 79 k-points): 9 s on 16 vCPUs (AMD EPYC).", "Our DFT code, r²SCAN single point with band energies, 4 runs (10 atoms, 128 k-points): from 12 s (bands at 14 k-points) to 15 s (bands at 24 k-points) on 4 vCPUs (AMD EPYC), summing to 52 s.", "Our DFT code, HSE06 single point with band energies (10 atoms, 98 k-points, bands at 3 k-points): 98 s on 16 vCPUs (AMD EPYC).", "Our DFT code, r²SCAN single point with band energies (10 atoms, 98 k-points, bands at 4 k-points): 12 s on 4 vCPUs (Intel Xeon).", "Our DFT code, r²SCAN DFPT Γ-point phonons, permittivity and Born charges with their ground state (10 atoms, 128 k-points, 1,024-point k-mesh for the density and further k-points of its own for the field's response): 53 s on 16 vCPUs (AMD EPYC).", "pydefect, finite-size charge corrections, 8 runs: 3 to 5 s each on 4 vCPUs, summing to 30 s.", "Its runs, timed or not, include those on the perfect crystal, and the semilocal search for the defect's structures."]}}